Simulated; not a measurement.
{"formula": "TiO2", "space_group": "C2/m", "property": "effective masses", "method": {"name": "r²SCAN without spin–orbit coupling or phonons, as the bare bands' conductivity masses, averaged over each edge's carriers at 300 K", "program": "The DFT code and BoltzTraP2 26.3.1"}, "notes": ["A carrier's mass is the harmonic mean over directions.", "The distance to the next band is the least at one k-point, among the states within 0.1 eV of the edge.", "Coordinates of k are in the reciprocal axes of the conventional cell.", "The remaining notes are on the crystal's structure and ground state.", "In a wide-gap oxide of Ti, V, Nb, Ta, Mo or W, the gap in r²SCAN is typically 0 to 15% below the measured edge of absorption, by our tests."], "caution": "Some of these results are doubtful; see the notes after them.", "structure": {"cell": {"a": 12.188, "b": 3.733, "c": 6.561, "beta": 107.01}, "sites": [["Ti", "4i", 0.1006, 0, 0.2096], ["Ti", "4i", 0.1945, 0, 0.7827], ["O", "4i", 0.0583, 0, 0.8705], ["O", "4i", 0.133, 0, 0.5037], ["O", "4i", 0.264, 0, 0.153], ["O", "4i", 0.3615, 0, 0.7942]], "relaxed_in": "r²SCAN", "starting_structure": "a calculated one from the Materials Project"}, "values": {"electron_mass_mₑ": 2.3, "electron_masses_by_direction_mₑ": {"along b": 1.1, "at 36° from c": 3.3, "at 36° from the normal to the bc plane": 8.5}, "electron_density_of_states_mass_mₑ": 3.0, "effective_density_of_conduction_states_at_300_K_per_cm3": 1.3e+20, "conduction_bottom_at": "Γ", "distance_to_the_next_conduction_band_eV": 0.16, "hole_mass_mₑ": 5.7, "hole_masses_by_direction_mₑ": {"at 4° from the normal to the ab plane": 3.5, "along b": 6.1, "at 4° from a": 13}, "hole_density_of_states_mass_mₑ": 9.0, "effective_density_of_valence_states_at_300_K_per_cm3": 6.8e+20, "valence_top_at": "near k = (0.99, 0.43, −0.48)", "distance_to_the_next_valence_band_eV": 0.02}, "measured": ["Measured on TiO2 (anatase, I41/amd): electron mass 1 m_e (single crystal).", "Measured on TiO2 (anatase, I41/amd): electron mass 1 m_e (approximate).", "Measured on TiO2 (anatase, I41/amd): electron mass 1 m_e (smallest effective mass, slightly oxygen-deficient).", "Measured on TiO2 (anatase, I41/amd): hole mass 0.8 m_e.", "Measured on TiO2 (anatase, I41/amd): hole mass 0.8 m_e (298 K)."], "ground_state": {"method": "r²SCAN", "program": "dft", "energy_above_hull_meV_per_atom": 0, "magnetic_order": "none"}, "notes_on_the_results": {"on_the_method": {"known_error": "We have no test on bands as narrow as its holes', whose masses depend strongly on the functional, and whose real carriers often hop as small polarons, while in our tests the electrons' masses of 12 semiconductors were 8% off HSE06's."}}, "run_times": {"this_property": ["r²SCAN single point with band energies, 4 runs (12 atoms, 72 k-points): from 5 s (bands at 121 k-points) to 8 s (bands at 320 k-points) on 16 vCPUs (AMD EPYC), summing to 25 s.", "r²SCAN single point with band energies, 2 runs (12 atoms, 72 k-points): 5 s (bands at 1 k-point) and 8 s (bands at 48 k-points) on 4 vCPUs (AMD EPYC).", "BoltzTraP2, band interpolation and Boltzmann transport (12 atoms, 7 bands, 431 irreducible k-points): 9 s on 4 vCPUs (Intel Xeon).", "Together these used 8.1 vCPU-minutes."]}}